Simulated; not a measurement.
{"formula": "Ta4CN3", "space_group": "Pm-3m", "property": "lattice thermal conductivity", "of": {"temperature_K": 300}, "method": {"name": "harmonic phonons by finite displacements in r²SCAN", "program": "Our DFT code for the forces and phonopy 4.13 for the interpolation, with our own scripts for the force constants and sums", "known_error": "In our tests of r²SCAN, 11 of 136 crystals with a measured structure had an imaginary mode, and in 7 crystals whose lowest mode was at 20i to 73i cm⁻¹, VASP's lay within 9 cm⁻¹ of it."}, "notes": ["The electrons are smeared by 0.15 eV, which weakens any anomaly that comes from the Fermi surface.", "In a metal an imaginary mode can depend on the functional: in our test on a compound without moments, one of about 70i cm⁻¹ in r²SCAN was a real 75 in PBEsol.", "The k-points can move a metal's low modes far: in our tests a denser mesh raised one by half in one metal, and made a large imaginary one real in another.", "The values leave out spin–orbit coupling."], "caution": "Some of these results are doubtful; see the notes after them.", "structure": {"cell": {"a": 4.412}, "sites": [["Ta", "1a", 0, 0, 0], ["Ta", "3c", 0, 0.5, 0.5], ["C", "1b", 0.5, 0.5, 0.5], ["N", "3d", 0.5, 0, 0]], "relaxed_in": "r²SCAN", "starting_structure": "an ordered model of a disordered alloy, made by putting other elements into a structure from the Materials Project or the Crystallography Open Database and relaxing it with the learned potential PET-OMat"}, "values": {"conductivity_W_per_m_K": null}, "ground_state": {"method": "r²SCAN", "program": "our DFT code", "energy_above_hull_meV_per_atom": 284, "magnetic_order": "none"}, "notes_on_the_results": {"notes": ["No conductivity was calculated, since the Boltzmann equation needs every phonon to be real.", "The imaginary modes weren't calculated again with more k-points, although too few can make one where the bands are steep.", "There are imaginary modes at 4 of the 5 wavevectors that were calculated. The lowest calculated mode is 192i cm⁻¹ at Γ. It has 81% of its kinetic energy on Ta and 18% on N. N moves furthest. So the crystal, as calculated, would distort at 0 K, unless zero-point motion prevents it. Heat can make such a structure stable, which harmonic phonons can't show."]}, "run_times": {"this_property": ["Our DFT code, r²SCAN single point (8 atoms, 1,024 k-points): 9 s on 4 vCPUs (AMD EPYC).", "Our DFT code, r²SCAN single point, 13 runs: from 11 s (8 atoms, 1,024 k-points) to 70 s (32 atoms, 256 k-points) on 16 vCPUs (AMD EPYC), summing to 7.4 min.", "phonopy, phonon spectrum and thermal properties from given force constants (8 atoms): 2 s on 4 vCPUs (AMD EPYC).", "phonopy, phonon density of states from given force constants (8 atoms): 2 s on 4 vCPUs (AMD EPYC).", "Together these used 2.0 vCPU-hours."]}}